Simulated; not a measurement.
{"formula": "Cu2CdSnS4", "space_group": "Pmn2_1", "property": "point defect", "of": {"defect": "Cu on Cd's site"}, "method": {"name": "HSE06 supercell at one k-point, with the atoms held where r²SCAN left them after a search in PBEsol, and corrected for its size", "program": "VASP 6.6.1, with our DFT code for the band gap and the permittivities, our DFT code for the step to the valence-band top, and pydefect 0.10.1 for the correction", "known_error": "This sort of defect wasn't checked systematically, but donors' levels deeper than 0.1 eV were 0.3 eV from measured ones on average, and anion vacancies' 0.5 eV. Any check of this hybrid's levels against measurement, here or in the notes, used r²SCAN's step from the supercell's highest filled level to the valence-band top. None was repeated with the hybrid's own step, which is used here. That step is calculated in our DFT code, and is taken to be the same in VASP."}, "notes": ["Charges from +1 to −3 were calculated, in a supercell of 64 atoms whose images lie 12.2 Å apart. There, at one mean-value k-point, away from Γ, VASP relaxed 14 defect structures with PBEsol, and then, with r²SCAN, the best at each charge that the defect held. A relaxation stops, often at its first step in the second functional, once it is predicted to gain under 4 meV more in the first or 8 meV in the second, and that gain is counted. One that runs out of steps may have up to 50 meV left. The size correction (after Kumagai and Oba) uses a static permittivity of 10.8 to 11.8 by axis, from our DFT code's perturbation theory with r²SCAN. That functional gives this crystal a direct gap of only 0.33 eV, so the permittivity is a rough one, from a coarse k-mesh that avoids the points of high symmetry.", "Where Cu has a partly filled d or f shell, its levels are less sure, since its structures and spins come from semilocal functionals, and a hybrid too can misplace such a shell.", "Only the nearest neighbours are listed, so longer bonds may be left out.", "The remaining notes are on the crystal's structure and ground state.", "r²SCAN puts Cu's and Ag's filled d levels too high, so such a compound's gap is typically 0.6 to 1.1 eV too narrow, and can close."], "caution": "Some of these results are doubtful; see the notes after them.", "structure": {"cell": {"a": 7.853, "b": 6.719, "c": 6.43}, "sites": [["Cu", "4b", 0.2504, 0.1677, 0], ["Cd", "2a", 0, 0.3335, 0.5015], ["Sn", "2a", 0, 0.6737, 0.9994], ["S", "2a", 0, 0.3235, 0.8981], ["S", "2a", 0, 0.6951, 0.3787], ["S", "4b", 0.257, 0.1477, 0.3573]], "relaxed_in": "r²SCAN", "starting_structure": "a guess, made by putting other elements into a known structure and scaling its cell"}, "values": {"host_band_gap_eV": 1.13, "stable_charges": [0, -1], "transition_levels": [{"charges": "0/-1", "above_valence_band_eV": null, "below_conduction_band_eV": null}]}, "ground_state": {"method": "r²SCAN", "program": "our DFT code", "energy_above_hull_meV_per_atom": 9, "magnetic_order": "none"}, "notes_on_the_results": {"notes": ["VASP then ran HSE06 on three of the defect's structures and on the perfect cell, with the atoms held. Those are the states that were stable in r²SCAN or might become so, with any other spin that lay lowest in PBEsol but that neither of the two could hold, and the hybrid hasn't tested any other charge. The valence-band top is the perfect cell's highest level, moved by HSE06's own step from its k-point to the true top, and the gap of 1.1 eV is HSE06's by our DFT code. These values leave out spin–orbit coupling, which narrows the ground state's gap by 0.02 eV. The step from the perfect cell's highest filled level to the valence-band top is 0.16 eV, by two HSE06 runs in our DFT code on r²SCAN's structures: the perfect supercell at its one k-point, and the crystal's own cell on a k-mesh. Having only one k-point shifts that level, usually downwards through the exact exchange, and counting the step from it cancels that error.", "A carrier that is widely spread in r²SCAN isn't shown to be localised in the hybrid. In so small a cell its exchange with itself and the size correction then make its level too deep, so that isn't settled. In our tests such acceptors came out 0.15 to 0.35 eV deeper than measured.", "As the Fermi level rises through the gap, the defect's charge goes from 0 to −1. (0/−1) isn't settled, and came out 0.23 eV above the valence-band top and 0.90 eV below the conduction-band bottom. No positive state was found to be stable in the gap (though the crossing (+1/0) lies only 0.12 eV inside the valence band).", "Counting from the valence-band top, the study from r²SCAN's energies, in the same gap, has (0/−1) at 0.11 eV.", "At a charge of −1, it has 4 S at 2.33 Å, where Cd had 4 S at 2.55 Å. At a charge of 0, with one unpaired electron, it has 4 S at 2.33 Å, where Cd had 4 S at 2.55 Å.", "Another form of this crystal is 3 meV per atom lower, so this one may be unstable to a distortion that this supercell can't hold."]}, "run_times": {"this_property": ["Our DFT code, r²SCAN single point (16 atoms, 36 k-points): 21 s on 4 vCPUs (Intel Xeon).", "Our DFT code, HSE06 single point with band energies (16 atoms, 54 k-points, bands at 1 k-point): 5.2 min on 16 vCPUs (Intel Xeon).", "Our DFT code, r²SCAN single point with band energies (16 atoms, 64 k-points, bands at 4 k-points): 25 s on 4 vCPUs (Intel Xeon).", "Our DFT code, r²SCAN DFPT permittivity and Born charges with their ground state (16 atoms, 36 k-points): 6.5 min on 16 vCPUs (Intel Xeon).", "Our DFT code, r²SCAN DFPT Γ-point phonons with their ground state (16 atoms, 36 k-points): 57 min on 16 vCPUs (Intel Xeon).", "pydefect, finite-size charge corrections, 16 runs: 2 to 3 s each on 4 vCPUs, summing to 33 s.", "Our DFT code, HSE06 single point of the perfect supercell for the step to the valence-band top (64 atoms, 1 k-point): 69 s on 16 vCPUs (Intel Xeon).", "Our DFT code, HSE06 single point with band edges for the step to the valence-band top (16 atoms, 64 k-points): 74 s on 16 vCPUs (Intel Xeon).", "Its runs, timed or not, include those on the perfect crystal, and the semilocal search for the defect's structures."]}}